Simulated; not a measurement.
{"series": "Ions by the loss of X from In(SMe)X2, in the gas", "what_changes": "the ligand X", "about": "These values are gathered from the members' own records, and the series may have further members that aren't given here. A pair of members is compared in the methods that have both. The methods disagree on it if two put it in opposite orders, each by more than any stated margin, and it's otherwise too close to tell if one is within that margin. Signs are counted likewise. A percentage is null where the mean size is within the margin. Agreement between methods doesn't show that they're right.", "quantities": [{"quantity": "the threshold at 0 K of dissociative attachment, with the electron on what is lost, in eV", "methods_and_checks": ["A threshold is the least energy that an electron has to bring for the parts at rest, with no barrier or resonance calculated, and a negative one means that the step gives out energy. Single points in PySCF, in a triple-zeta basis with diffuse functions (quadruple zeta for CCSD(T)), on ωB97X-D3(BJ) structures, with a shared spin–orbit shift and, unless the value is vertical, zero-point energy. A member may never have been made. Each ion has the lowest form that any start reached. Other isomers weren't searched for, and may lie lower. Thresholds of attachment aren't checked against measurements."], "members": [{"member": "e⁻ + InH2(SMe) → InH(SMe) + H⁻ (X = H)", "ωB97M-V": 2.26, "PBE0-D3(BJ)": 2.26, "r²SCAN-D4": 2.18, "B2GP-PLYP-D3(BJ)": 2.36, "CCSD(T)": 2.27}, {"member": "e⁻ + InMe2(SMe) → InMe(SMe) + CH3⁻ (X = Me)", "ωB97M-V": 2.65, "PBE0-D3(BJ)": 2.63, "r²SCAN-D4": 2.5, "B2GP-PLYP-D3(BJ)": 2.63, "CCSD(T)": 2.63}, {"member": "e⁻ + InCl2(SMe) → InCl(SMe) + Cl⁻ (X = Cl)", "ωB97M-V": 0.22, "PBE0-D3(BJ)": 0.19, "r²SCAN-D4": 0.14, "B2GP-PLYP-D3(BJ)": 0.2, "CCSD(T)": 0.25}], "agreement": {"margin": 0.05, "all methods": {"on_each_member's_sign": {"agree": 3, "disagree": 0}, "on_each_pair's_order": {"agree": 3, "disagree": 0}}, "PBE0-D3(BJ) against ωB97M-V": {"on_each_member's_sign": {"agree": 3, "disagree": 0}, "on_each_pair's_order": {"agree": 3, "disagree": 0}, "mean_difference": -0.0167, "mean_absolute_difference_as_percent_of_the_mean_size": 1.0, "mean_absolute_difference_in_changes_between_members_as_percent_of_their_mean_size": 1.2}, "r²SCAN-D4 against ωB97M-V": {"on_each_member's_sign": {"agree": 3, "disagree": 0}, "on_each_pair's_order": {"agree": 3, "disagree": 0}, "mean_difference": -0.103, "mean_absolute_difference_as_percent_of_the_mean_size": 6.0, "mean_absolute_difference_in_changes_between_members_as_percent_of_their_mean_size": 2.9}, "B2GP-PLYP-D3(BJ) against ωB97M-V": {"on_each_member's_sign": {"agree": 3, "disagree": 0}, "on_each_pair's_order": {"agree": 3, "disagree": 0}, "mean_difference": 0.02, "mean_absolute_difference_as_percent_of_the_mean_size": 2.7, "mean_absolute_difference_in_changes_between_members_as_percent_of_their_mean_size": 4.9}, "CCSD(T) against ωB97M-V": {"on_each_member's_sign": {"agree": 3, "disagree": 0}, "on_each_pair's_order": {"agree": 3, "disagree": 0}, "mean_difference": 0.00667, "mean_absolute_difference_as_percent_of_the_mean_size": 1.2, "mean_absolute_difference_in_changes_between_members_as_percent_of_their_mean_size": 2.1}}}, {"quantity": "the threshold at 0 K of dissociative ionisation, in eV", "methods_and_checks": ["A threshold is the least energy that an electron has to bring for the parts at rest, with no barrier or resonance calculated, and a negative one means that the step gives out energy. Single points in PySCF, in a triple-zeta basis with diffuse functions (quadruple zeta for CCSD(T)), on ωB97X-D3(BJ) structures, with a shared spin–orbit shift and, unless the value is vertical, zero-point energy. A member may never have been made. Each ion has the lowest form that any start reached. Other isomers weren't searched for, and may lie lower. The check that follows covers only the members that are marked as within it. On 16 measured thresholds of dissociative ionisation (of halomethanes, three hydrides and three carbonyls), ωB97M-V is off by a mean of 0.25 eV (2.1%), which passes the limit of 3% that was set beforehand, as do its trends."], "members": [{"member": "e⁻ + InH2(SMe) → InH(SMe)⁺ + H + 2 e⁻ (X = H)", "ωB97M-V": 9.7, "PBE0-D3(BJ)": 9.56, "r²SCAN-D4": 9.65, "B2GP-PLYP-D3(BJ)": 9.55, "CCSD(T)": 9.7}, {"member": "e⁻ + InMe2(SMe) → InMe(SMe)⁺ + CH3 + 2 e⁻ (X = Me)", "ωB97M-V": 9.02, "PBE0-D3(BJ)": 8.88, "r²SCAN-D4": 8.78, "B2GP-PLYP-D3(BJ)": 8.87, "CCSD(T)": 9.04}, {"member": "e⁻ + InCl2(SMe) → InCl(SMe)⁺ + Cl + 2 e⁻ (X = Cl)", "ωB97M-V": 11.18, "PBE0-D3(BJ)": 11.09, "r²SCAN-D4": 11.19, "B2GP-PLYP-D3(BJ)": 11.08, "CCSD(T)": 11.18}], "agreement": {"margin": 0.05, "all methods": {"on_each_member's_sign": {"agree": 3, "disagree": 0}, "on_each_pair's_order": {"agree": 3, "disagree": 0}}, "PBE0-D3(BJ) against ωB97M-V": {"on_each_member's_sign": {"agree": 3, "disagree": 0}, "on_each_pair's_order": {"agree": 3, "disagree": 0}, "mean_difference": -0.123, "mean_absolute_difference_as_percent_of_the_mean_size": 1.2, "mean_absolute_difference_in_changes_between_members_as_percent_of_their_mean_size": 2.3}, "r²SCAN-D4 against ωB97M-V": {"on_each_member's_sign": {"agree": 3, "disagree": 0}, "on_each_pair's_order": {"agree": 3, "disagree": 0}, "mean_difference": -0.0933, "mean_absolute_difference_as_percent_of_the_mean_size": 1.0, "mean_absolute_difference_in_changes_between_members_as_percent_of_their_mean_size": 11.6}, "B2GP-PLYP-D3(BJ) against ωB97M-V": {"on_each_member's_sign": {"agree": 3, "disagree": 0}, "on_each_pair's_order": {"agree": 3, "disagree": 0}, "mean_difference": -0.133, "mean_absolute_difference_as_percent_of_the_mean_size": 1.3, "mean_absolute_difference_in_changes_between_members_as_percent_of_their_mean_size": 2.3}, "CCSD(T) against ωB97M-V": {"on_each_member's_sign": {"agree": 3, "disagree": 0}, "on_each_pair's_order": {"agree": 3, "disagree": 0}, "mean_difference": 0.00667, "mean_absolute_difference_as_percent_of_the_mean_size": 0.1, "mean_absolute_difference_in_changes_between_members_as_percent_of_their_mean_size": 0.9}}}, {"quantity": "the threshold at 0 K of dissociative attachment, with the electron on what remains, in eV", "methods_and_checks": ["A threshold is the least energy that an electron has to bring for the parts at rest, with no barrier or resonance calculated, and a negative one means that the step gives out energy. Single points in PySCF, in a triple-zeta basis with diffuse functions (quadruple zeta for CCSD(T)), on ωB97X-D3(BJ) structures, with a shared spin–orbit shift and, unless the value is vertical, zero-point energy. A member may never have been made. Each ion has the lowest form that any start reached. Other isomers weren't searched for, and may lie lower. Thresholds of attachment aren't checked against measurements."], "members": [{"member": "e⁻ + InH2(SMe) → InH(SMe)⁻ + H (X = H)", "ωB97M-V": 1.08, "PBE0-D3(BJ)": 1.0, "r²SCAN-D4": 1.02, "B2GP-PLYP-D3(BJ)": 0.96, "CCSD(T)": 1.0}, {"member": "e⁻ + InMe2(SMe) → InMe(SMe)⁻ + CH3 (X = Me)", "ωB97M-V": 0.85, "PBE0-D3(BJ)": 0.8, "r²SCAN-D4": 0.62, "B2GP-PLYP-D3(BJ)": 0.74, "CCSD(T)": 0.76}, {"member": "e⁻ + InCl2(SMe) → InCl(SMe)⁻ + Cl (X = Cl)", "ωB97M-V": 0.98, "PBE0-D3(BJ)": 0.98, "r²SCAN-D4": 1.0, "B2GP-PLYP-D3(BJ)": 0.87, "CCSD(T)": 0.89}], "agreement": {"margin": 0.05, "all methods": {"on_each_member's_sign": {"agree": 3, "disagree": 0}, "on_each_pair's_order": {"agree": 2, "disagree": 0, "too_close_to_tell": 1}}, "PBE0-D3(BJ) against ωB97M-V": {"on_each_member's_sign": {"agree": 3, "disagree": 0}, "on_each_pair's_order": {"agree": 2, "disagree": 0, "too_close_to_tell": 1}, "mean_difference": -0.0433, "mean_absolute_difference_as_percent_of_the_mean_size": 4.5, "mean_absolute_difference_in_changes_between_members_as_percent_of_their_mean_size": 34.8}, "r²SCAN-D4 against ωB97M-V": {"on_each_member's_sign": {"agree": 3, "disagree": 0}, "on_each_pair's_order": {"agree": 2, "disagree": 0, "too_close_to_tell": 1}, "mean_difference": -0.09, "mean_absolute_difference_as_percent_of_the_mean_size": 10.7, "mean_absolute_difference_in_changes_between_members_as_percent_of_their_mean_size": 108.7}, "B2GP-PLYP-D3(BJ) against ωB97M-V": {"on_each_member's_sign": {"agree": 3, "disagree": 0}, "on_each_pair's_order": {"agree": 3, "disagree": 0}, "mean_difference": -0.113, "mean_absolute_difference_as_percent_of_the_mean_size": 11.7, "mean_absolute_difference_in_changes_between_members_as_percent_of_their_mean_size": 4.3}, "CCSD(T) against ωB97M-V": {"on_each_member's_sign": {"agree": 3, "disagree": 0}, "on_each_pair's_order": {"agree": 3, "disagree": 0}, "mean_difference": -0.0867, "mean_absolute_difference_as_percent_of_the_mean_size": 8.9, "mean_absolute_difference_in_changes_between_members_as_percent_of_their_mean_size": 4.3}}}]}